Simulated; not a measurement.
{"formula": "In2GeTe4", "space_group": "I-4", "property": "Seebeck coefficient against doping and temperature", "of": {"carriers": "electrons"}, "method": {"name": "Boltzmann equation at a constant relaxation time, on r²SCAN's bands with spin–orbit coupling and without rVV10", "program": "The DFT code and BoltzTraP2 26.3.1", "known_error": "In our tests on 18 doped crystals with gaps under 1 eV in r²SCAN, it missed 76 measured coefficients by 24 μV/K in the median, and nine in ten by under 100."}, "notes": ["BoltzTraP2 interpolated the bands from 432 k-points that symmetry leaves distinct, and misses further points near the edges by about 1 meV.", "Each mass is that of one parabolic band with as many electrons and the same conductivity or Seebeck coefficient. Those are of the electrons alone, and count the undoped crystal's own among them.", "The values without an axis are for grains of all orientations side by side.", "While one sign of carrier conducts, the coefficient depends on how the relaxation time changes with energy, and not on its length. The second set of values has scattering in proportion to the density of states, which in doped crystals missed measurements by more, nearly always falling short, and sometimes had the wrong sign.", "The highest power factor is sought among the dopings of 10¹⁷ to 10²¹ per cm³ that give the coefficient the carriers' own sign, and leave the Fermi level within 0.5 eV of the gap.", "Doping only moves the Fermi level in the static crystal's bands, which is crude at 10²¹ per cm³. Phonon drag and polarons are left out, and whether the crystal can be so doped or so heated isn't calculated.", "The remaining notes are on the crystal's structure and ground state.", "Without spin–orbit coupling, a narrow gap in r²SCAN+rVV10 of a compound of Sb, Te, Hg or Tl can be too wide as well as too narrow."], "caution": "Some of these results are doubtful; see the notes after them.", "structure": {"cell": {"a": 6.387, "c": 12.404}, "sites": [["In", "2a", 0, 0, 0], ["In", "2c", 0, 0.5, 0.25], ["Ge", "2b", 0, 0, 0.5], ["Te", "8g", 0.2203, 0.7337, 0.8598]], "relaxed_in": "r²SCAN+rVV10", "starting_structure": "a calculated one from the Open Quantum Materials Database"}, "values": {"net_doping_per_cm3": [1e+18, 1e+19, 1e+20, 1e+21], "seebeck_coefficient_microvolt_per_K": {"300 K": [-545, -350, -180, -65], "600 K": [-628, -470, -280, -117], "900 K": [-145, -412, -334, -156]}, "seebeck_coefficient_with_scattering_by_density_of_states_microvolt_per_K": {"300 K": [-448, -255, -91, -31], "600 K": [-546, -374, -189, -62], "900 K": [-155, -354, -254, -98]}, "seebeck_coefficient_by_axis_microvolt_per_K": {"a": {"300 K": [-544, -348, -176, -63], "600 K": [-623, -468, -277, -118], "900 K": [-122, -404, -334, -158]}, "c": {"300 K": [-553, -359, -194, -68], "600 K": [-646, -481, -289, -115], "900 K": [-243, -443, -334, -147]}}, "conductivity_over_relaxation_time_1e18_per_ohm_m_s": {"300 K": [0.052, 0.52, 4.7, 34], "600 K": [0.042, 0.39, 3.8, 31], "900 K": [0.24, 0.41, 3.2, 28]}, "conductivity_over_relaxation_time_by_axis_1e18_per_ohm_m_s": {"a": {"300 K": [0.064, 0.63, 5.7, 39], "600 K": [0.05, 0.47, 4.5, 36], "900 K": [0.29, 0.49, 3.8, 33]}, "c": {"300 K": [0.03, 0.29, 2.7, 24], "600 K": [0.026, 0.25, 2.4, 21], "900 K": [0.14, 0.26, 2.1, 18]}}, "undoped_seebeck_coefficient_microvolt_per_K": {"600 K": -143, "900 K": -85}, "undoped_seebeck_coefficient_with_scattering_by_density_of_states_microvolt_per_K": {"600 K": -250, "900 K": -105}, "undoped_seebeck_coefficient_by_axis_microvolt_per_K": {"a": {"600 K": -118, "900 K": -61}, "c": {"600 K": -250, "900 K": -190}}, "undoped_conductivity_over_relaxation_time_1e18_per_ohm_m_s": {"600 K": 0.013, "900 K": 0.24}, "undoped_conductivity_over_relaxation_time_by_axis_1e18_per_ohm_m_s": {"a": {"600 K": 0.015, "900 K": 0.29}, "c": {"600 K": 0.0072, "900 K": 0.13}}, "undoped_carriers_of_each_sign_per_cm3": {"600 K": 1.9e+17, "900 K": 4.1e+18}, "fermi_level_above_the_conduction_band_bottom_eV": {"300 K": [-0.09, -0.03, 0.04, 0.17], "600 K": [-0.26, -0.14, -0.02, 0.15], "900 K": [-0.34, -0.27, -0.1, 0.12]}, "conductivity_mass_in_electron_masses": {"300 K": [0.54, 0.55, 0.6, 0.83], "600 K": [0.71, 0.71, 0.74, 0.92], "900 K": [0.86, 0.86, 0.88, 1.0]}, "seebeck_mass_in_electron_masses": {"300 K": [1.5, 1.5, 1.7, 2.2], "600 K": [1.9, 1.9, 2.0, 2.2], "900 K": [2.1, 2.1, 2.1, 2.2]}, "highest_power_factor_over_relaxation_time_1e10_W_per_m_K2_s": {"300 K": 18, "600 K": 45, "900 K": 67}, "doping_at_that_power_factor_per_cm3": {"300 K": 4e+20, "600 K": 6e+20, "900 K": 9e+20}, "seebeck_coefficient_at_that_power_factor_microvolt_per_K": {"300 K": -108, "600 K": -151, "900 K": -164}, "gap_of_these_bands_eV": 0.71}, "ground_state": {"method": "r²SCAN+rVV10", "program": "dft", "energy_above_hull_meV_per_atom": 111, "magnetic_order": "none"}, "notes_on_the_results": {"notes": ["The undoped crystal's own electrons and holes change the coefficient by 10 μV/K or more up to 10¹⁸ per cm³ at 600 K and up to 10¹⁹ at 900 K, and the second set's often at heavier doping and lower temperature too. Those values hang on the gap, and on giving electrons and holes the same relaxation time. r²SCAN usually makes a gap too narrow. HSE06 gives these bands a gap of 0.99 eV.", "The bands have a gap of 0.71 eV, against a gap of 0.77 eV without spin–orbit coupling.", "Within 0.3 eV of their bottom, the conduction bands have minima at the zone-boundary point k = (0.5, 0.5, 0) (2 valleys), at a point near k = (0, 0, 0.72) (2 valleys, 0.01 eV higher), at the zone-boundary point k = (0.5, 0.5, 0.5) (2 valleys, in one spin–orbit branch, 0.06 eV higher), at a point near k = (0.22, 0.25, 0.58) (8 valleys, in one spin–orbit branch, 0.10 eV higher) and further off at other points. Here k is in the reciprocal axes of the conventional cell. Valleys with a barrier of under 15 meV between them count as one. Where the coupling parts the spins, a valley that is named for a point may lie beside it.", "The undoped values hang on the gap, and the coefficient above all on the assumption that electrons and holes have the same relaxation time. At 300 K the gap is too wide for the sums to give them."]}, "run_times": {"this_property": ["r²SCAN single point, 2 runs (7 atoms): 6 s (36 k-points) and 12 s (144 k-points) on 4 vCPUs (AMD EPYC).", "r²SCAN single point with band energies, 4 runs (7 atoms, 5×5×5 k-mesh): from 7 s (bands at 15 k-points) to 29 s (bands at 77 k-points) on 4 vCPUs (AMD EPYC), summing to 88 s.", "r²SCAN+SOC single point with band energies, 3 runs (7 atoms, 75 k-points): from 15 s (bands at 26 k-points) to 83 s (bands at 267 k-points) on 16 vCPUs (AMD EPYC), summing to 2.8 min.", "BoltzTraP2, band interpolation and Boltzmann transport (7 atoms, 16 bands, 432 irreducible k-points): 6 s on 4 vCPUs (AMD EPYC).", "BoltzTraP2, band interpolation and search for valleys (7 atoms, 16 bands, 432 irreducible k-points): 4 s on 4 vCPUs (AMD EPYC).", "Together these used 52 vCPU-minutes."]}}